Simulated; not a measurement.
{"series": "Core levels of the products of the adsorption of CO on H-ended (100) faces", "what_changes": "the semiconductor", "about": "These values are gathered from the members' own records, and the series may have further members that aren't given here. A pair of members is compared in the methods that have both. The methods disagree on it if two put it in opposite orders, each by more than any stated margin, and it's otherwise too close to tell if one is within that margin. Signs are counted likewise. A percentage is null where the mean size is within the margin. Agreement between methods doesn't show that they're right.", "quantities": [{"quantity": "C 1s binding energy from the clean face's vacuum level, in eV", "methods_and_checks": ["Plane-wave PAW DFT in VASP 6.6.1, as the difference of total energies with and without a core hole, corrected on a surface for the hole's periodic images. Each functional takes the same structure, which r²SCAN+rVV10 in our DFT code relaxed, mostly from a learned potential's proposal. Each element's binding energies are tied to one measured line, so the functionals' agreement on their size shows little, and it's their changes between members that test them. The runs have a frozen core, and on our test molecules r²SCAN's 2p shifts of Al, Si, P and S were on average 6 to 7% larger than all-electron PySCF's, by up to 0.6 eV, and some metals' were off by as large a share or more. A small shift whose initial- and final-state parts nearly cancel can be off by a larger one. A member with unlike atoms of an element gives the sort that its note names. Unless the quantity names an element, that atom can be of another element from one member to the next, as the one that binds comes first. Outside metals each face has its own zero, its vacuum level, so a change of binding energy between faces includes that of their potentials, and spectra wouldn't show it as it stands. Members can differ in their site and coverage, and their own records have the known errors."], "members": [{"member": "Si(100)-(2×1), with one H on each dimer atom", "note": "1s of C in CO, bonded to O, and to 2 Si of the surface; its own record has a doubt. Its energy was slow to settle, probably as electrons drifted into a level that the hole pulls down, so every functional's value may include some or all of that transfer.", "r²SCAN": 290.2, "HSE06": 290.41, "PBEsol": 290.26}, {"member": "Si₀.₅Ge₀.₅(100)-(2×1), with one H on each dimer atom", "note": "1s of C in CO, bonded to O, and to Si and Ge of the surface; its own record has a doubt. Its energy was slow to settle, probably as electrons drifted into a level that the hole pulls down, so every functional's value may include some or all of that transfer.", "r²SCAN": 290.21, "HSE06": 290.42, "PBEsol": 290.28}], "agreement": {"margin": 0.1, "all methods": {"on_each_member's_sign": {"agree": 2, "disagree": 0}, "on_each_pair's_order": {"agree": 0, "disagree": 0, "too_close_to_tell": 1}}, "HSE06 against r²SCAN": {"on_each_member's_sign": {"agree": 2, "disagree": 0}, "on_each_pair's_order": {"agree": 0, "disagree": 0, "too_close_to_tell": 1}, "mean_difference": 0.21, "mean_absolute_difference_as_percent_of_the_mean_size": 0.1, "mean_absolute_difference_in_changes_between_members_as_percent_of_their_mean_size": null}, "PBEsol against r²SCAN": {"on_each_member's_sign": {"agree": 2, "disagree": 0}, "on_each_pair's_order": {"agree": 0, "disagree": 0, "too_close_to_tell": 1}, "mean_difference": 0.065, "mean_absolute_difference_as_percent_of_the_mean_size": 0.0, "mean_absolute_difference_in_changes_between_members_as_percent_of_their_mean_size": null}}}, {"quantity": "shift from free CO's C bonded to O, in eV", "methods_and_checks": ["Plane-wave PAW DFT in VASP 6.6.1, as the difference of total energies with and without a core hole, corrected on a surface for the hole's periodic images. Each functional takes the same structure, which r²SCAN+rVV10 in our DFT code relaxed, mostly from a learned potential's proposal. Each element's binding energies are tied to one measured line, so the functionals' agreement on their size shows little, and it's their changes between members that test them. The runs have a frozen core, and on our test molecules r²SCAN's 2p shifts of Al, Si, P and S were on average 6 to 7% larger than all-electron PySCF's, by up to 0.6 eV, and some metals' were off by as large a share or more. A small shift whose initial- and final-state parts nearly cancel can be off by a larger one. A member with unlike atoms of an element gives the sort that its note names. Unless the quantity names an element, that atom can be of another element from one member to the next, as the one that binds comes first. Outside metals each face has its own zero, its vacuum level, so a change of binding energy between faces includes that of their potentials, and spectra wouldn't show it as it stands. Members can differ in their site and coverage, and their own records have the known errors."], "members": [{"member": "Si(100)-(2×1), with one H on each dimer atom", "note": "1s of C in CO, bonded to O, and to 2 Si of the surface; counted from free CO's C bonded to O; its own record has a doubt. Its energy was slow to settle, probably as electrons drifted into a level that the hole pulls down, so every functional's value may include some or all of that transfer.", "r²SCAN": -6.14, "HSE06": -6.1, "PBEsol": -6.12}, {"member": "Si₀.₅Ge₀.₅(100)-(2×1), with one H on each dimer atom", "note": "1s of C in CO, bonded to O, and to Si and Ge of the surface; counted from free CO's C bonded to O; its own record has a doubt. Its energy was slow to settle, probably as electrons drifted into a level that the hole pulls down, so every functional's value may include some or all of that transfer.", "r²SCAN": -6.13, "HSE06": -6.1, "PBEsol": -6.11}], "agreement": {"margin": 0.1, "all methods": {"on_each_member's_sign": {"agree": 2, "disagree": 0}, "on_each_pair's_order": {"agree": 0, "disagree": 0, "too_close_to_tell": 1}}, "HSE06 against r²SCAN": {"on_each_member's_sign": {"agree": 2, "disagree": 0}, "on_each_pair's_order": {"agree": 0, "disagree": 0, "too_close_to_tell": 1}, "mean_difference": 0.035, "mean_absolute_difference_as_percent_of_the_mean_size": 0.6, "mean_absolute_difference_in_changes_between_members_as_percent_of_their_mean_size": null}, "PBEsol against r²SCAN": {"on_each_member's_sign": {"agree": 2, "disagree": 0}, "on_each_pair's_order": {"agree": 0, "disagree": 0, "too_close_to_tell": 1}, "mean_difference": 0.02, "mean_absolute_difference_as_percent_of_the_mean_size": 0.3, "mean_absolute_difference_in_changes_between_members_as_percent_of_their_mean_size": null}}}, {"quantity": "O 1s binding energy from the clean face's vacuum level, in eV", "methods_and_checks": ["Plane-wave PAW DFT in VASP 6.6.1, as the difference of total energies with and without a core hole, corrected on a surface for the hole's periodic images. Each functional takes the same structure, which r²SCAN+rVV10 in our DFT code relaxed, mostly from a learned potential's proposal. Each element's binding energies are tied to one measured line, so the functionals' agreement on their size shows little, and it's their changes between members that test them. The runs have a frozen core, and on our test molecules r²SCAN's 2p shifts of Al, Si, P and S were on average 6 to 7% larger than all-electron PySCF's, by up to 0.6 eV, and some metals' were off by as large a share or more. A small shift whose initial- and final-state parts nearly cancel can be off by a larger one. A member with unlike atoms of an element gives the sort that its note names. Unless the quantity names an element, that atom can be of another element from one member to the next, as the one that binds comes first. Outside metals each face has its own zero, its vacuum level, so a change of binding energy between faces includes that of their potentials, and spectra wouldn't show it as it stands. Members can differ in their site and coverage, and their own records have the known errors."], "members": [{"member": "Si(100)-(2×1), with one H on each dimer atom", "note": "1s of O in CO, bonded to C; its own record has a doubt. Its energy was slow to settle, probably as electrons drifted into a level that the hole pulls down, so every functional's value may include some or all of that transfer.", "r²SCAN": 535.54, "HSE06": 535.56, "PBEsol": 535.59}, {"member": "Si₀.₅Ge₀.₅(100)-(2×1), with one H on each dimer atom", "note": "1s of O in CO, bonded to C; its own record has a doubt. Its energy was slow to settle, probably as electrons drifted into a level that the hole pulls down, so every functional's value may include some or all of that transfer.", "r²SCAN": 535.61, "HSE06": 535.61, "PBEsol": 535.65}], "agreement": {"margin": 0.1, "all methods": {"on_each_member's_sign": {"agree": 2, "disagree": 0}, "on_each_pair's_order": {"agree": 0, "disagree": 0, "too_close_to_tell": 1}}, "HSE06 against r²SCAN": {"on_each_member's_sign": {"agree": 2, "disagree": 0}, "on_each_pair's_order": {"agree": 0, "disagree": 0, "too_close_to_tell": 1}, "mean_difference": 0.01, "mean_absolute_difference_as_percent_of_the_mean_size": 0.0, "mean_absolute_difference_in_changes_between_members_as_percent_of_their_mean_size": null}, "PBEsol against r²SCAN": {"on_each_member's_sign": {"agree": 2, "disagree": 0}, "on_each_pair's_order": {"agree": 0, "disagree": 0, "too_close_to_tell": 1}, "mean_difference": 0.045, "mean_absolute_difference_as_percent_of_the_mean_size": 0.0, "mean_absolute_difference_in_changes_between_members_as_percent_of_their_mean_size": null}}}, {"quantity": "shift from free CO's O bonded to C, in eV", "methods_and_checks": ["Plane-wave PAW DFT in VASP 6.6.1, as the difference of total energies with and without a core hole, corrected on a surface for the hole's periodic images. Each functional takes the same structure, which r²SCAN+rVV10 in our DFT code relaxed, mostly from a learned potential's proposal. Each element's binding energies are tied to one measured line, so the functionals' agreement on their size shows little, and it's their changes between members that test them. The runs have a frozen core, and on our test molecules r²SCAN's 2p shifts of Al, Si, P and S were on average 6 to 7% larger than all-electron PySCF's, by up to 0.6 eV, and some metals' were off by as large a share or more. A small shift whose initial- and final-state parts nearly cancel can be off by a larger one. A member with unlike atoms of an element gives the sort that its note names. Unless the quantity names an element, that atom can be of another element from one member to the next, as the one that binds comes first. Outside metals each face has its own zero, its vacuum level, so a change of binding energy between faces includes that of their potentials, and spectra wouldn't show it as it stands. Members can differ in their site and coverage, and their own records have the known errors."], "members": [{"member": "Si(100)-(2×1), with one H on each dimer atom", "note": "1s of O in CO, bonded to C; counted from free CO's O bonded to C; its own record has a doubt. Its energy was slow to settle, probably as electrons drifted into a level that the hole pulls down, so every functional's value may include some or all of that transfer.", "r²SCAN": -7.11, "HSE06": -7.05, "PBEsol": -7.15}, {"member": "Si₀.₅Ge₀.₅(100)-(2×1), with one H on each dimer atom", "note": "1s of O in CO, bonded to C; counted from free CO's O bonded to C; its own record has a doubt. Its energy was slow to settle, probably as electrons drifted into a level that the hole pulls down, so every functional's value may include some or all of that transfer.", "r²SCAN": -7.04, "HSE06": -6.99, "PBEsol": -7.09}], "agreement": {"margin": 0.1, "all methods": {"on_each_member's_sign": {"agree": 2, "disagree": 0}, "on_each_pair's_order": {"agree": 0, "disagree": 0, "too_close_to_tell": 1}}, "HSE06 against r²SCAN": {"on_each_member's_sign": {"agree": 2, "disagree": 0}, "on_each_pair's_order": {"agree": 0, "disagree": 0, "too_close_to_tell": 1}, "mean_difference": 0.055, "mean_absolute_difference_as_percent_of_the_mean_size": 0.8, "mean_absolute_difference_in_changes_between_members_as_percent_of_their_mean_size": null}, "PBEsol against r²SCAN": {"on_each_member's_sign": {"agree": 2, "disagree": 0}, "on_each_pair's_order": {"agree": 0, "disagree": 0, "too_close_to_tell": 1}, "mean_difference": -0.045, "mean_absolute_difference_as_percent_of_the_mean_size": 0.6, "mean_absolute_difference_in_changes_between_members_as_percent_of_their_mean_size": null}}}, {"quantity": "shift from the substrate's own line, of a surface atom that the species has changed, in eV", "methods_and_checks": ["Plane-wave PAW DFT in VASP 6.6.1, as the difference of total energies with and without a core hole, corrected on a surface for the hole's periodic images. Each functional takes the same structure, which r²SCAN+rVV10 in our DFT code relaxed, mostly from a learned potential's proposal. Each element's binding energies are tied to one measured line, so the functionals' agreement on their size shows little, and it's their changes between members that test them. The runs have a frozen core, and on our test molecules r²SCAN's 2p shifts of Al, Si, P and S were on average 6 to 7% larger than all-electron PySCF's, by up to 0.6 eV, and some metals' were off by as large a share or more. A small shift whose initial- and final-state parts nearly cancel can be off by a larger one. A member with unlike atoms of an element gives the sort that its note names. Unless the quantity names an element, that atom can be of another element from one member to the next, as the one that binds comes first. Outside metals each face has its own zero, its vacuum level, so a change of binding energy between faces includes that of their potentials, and spectra wouldn't show it as it stands. Members can differ in their site and coverage, and their own records have the known errors."], "members": [{"member": "Si(100)-(2×1), with one H on each dimer atom", "note": "2p3/2 of surface Si bonded to H and 2 Si, and to C of the species", "r²SCAN": 0.31, "HSE06": 0.31, "PBEsol": 0.24}, {"member": "Si₀.₅Ge₀.₅(100)-(2×1), with one H on each dimer atom", "note": "2p3/2 of surface Si bonded to H, Si and Ge, and to C of the species", "r²SCAN": 0.26, "HSE06": 0.25, "PBEsol": 0.19}], "agreement": {"margin": 0.1, "all methods": {"on_each_member's_sign": {"agree": 2, "disagree": 0}, "on_each_pair's_order": {"agree": 0, "disagree": 0, "too_close_to_tell": 1}}, "HSE06 against r²SCAN": {"on_each_member's_sign": {"agree": 2, "disagree": 0}, "on_each_pair's_order": {"agree": 0, "disagree": 0, "too_close_to_tell": 1}, "mean_difference": -0.005, "mean_absolute_difference_as_percent_of_the_mean_size": 1.8, "mean_absolute_difference_in_changes_between_members_as_percent_of_their_mean_size": null}, "PBEsol against r²SCAN": {"on_each_member's_sign": {"agree": 2, "disagree": 0}, "on_each_pair's_order": {"agree": 0, "disagree": 0, "too_close_to_tell": 1}, "mean_difference": -0.07, "mean_absolute_difference_as_percent_of_the_mean_size": 24.6, "mean_absolute_difference_in_changes_between_members_as_percent_of_their_mean_size": null}}}]}